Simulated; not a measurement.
{"formula": "CrMnGaN", "space_group": "P-3m1", "property": "relaxed structure and formation energy", "method": {"name": "r²SCAN", "program": "dft", "known_error": "On magnetic metals in our tests, it missed measured formation enthalpies by 0.08 eV per atom and volumes by 2% on average. Its competing phases and elements may have used any of our builds. Put on one zero, their energies agreed within 0.13 meV per atom in nine of ten, but about one magnetic run in fifty ended in another state."}, "notes": ["A learned potential took the relaxation's first steps, and DFT finished it. No distortion of lower symmetry was looked for, except any that an order of spins or orbitals brings, so the crystal may be unstable against one.", "The hull is built from a list of measured and predicted phases of these elements, in the same method. Most of those were relaxed by a learned potential and then loosely by DFT, which in a few left the potential's cell as it was.", "In our tests the cohesive energies of 22 transition metals missed by 0.4 eV per atom on average, and a compound carries its elements' errors in proportion.", "The states at the Fermi level are averaged over about 0.1 eV.", "A label such as N1 counts that element's sites, in the structure's order.", "Our list of phases has no other structure of this formula, so none was compared.", "r²SCAN can give a metal moments that are too large, or that the real one lacks, and can choose the wrong order."], "values": {"formation_energy_eV_per_atom": -0.428, "energy_above_hull_meV_per_atom": 121, "cohesive_energy_eV_per_atom": 4.01, "band_gap_eV": 0.0, "states_at_fermi_level_per_eV_per_atom": 0.46, "unenhanced_sommerfeld_coefficient_mJ_per_K2_per_mol_of_atoms": 1.09, "density_g_per_cm3": 6.76, "volume_Å3_per_atom": 11.71, "magnetic_order": "antiferromagnetic", "kind_of_order_is_decided_in_this_method": true, "net_moment_μB_per_formula_unit": 0.0, "dimensions_of_bonding": 3, "is_polar": false, "nearest_neighbours_Å": {"Cr–N": 2.03, "Mn–N": 2.03, "Mn–Ga": 2.66}, "neighbours": {"Cr": "3 N at 2.03 Å, 3 Ga at 2.66 Å and 9 Cr (3 at 2.85 and 6 at 2.90 Å)", "Mn": "3 N at 2.03 Å, 3 Ga at 2.66 Å and 9 Mn (3 at 2.84 and 6 at 2.90 Å)", "Ga": "3 Mn at 2.66 Å, 3 Cr at 2.66 Å and 6 Ga at 2.90 Å [anticuboctahedron]", "N1": "6 Cr at 2.03 Å [NCr₆ octahedron]", "N2": "6 Mn at 2.03 Å [NMn₆ octahedron]"}, "lowest_mixture_of_other_formulas": [{"formula": "CrN", "space_group": "Fm-3m", "share_of_atoms": 0.5, "formation_energy_eV_per_atom": -0.862, "structure_is_from": "the Materials Project"}, {"formula": "MnGa", "space_group": "P4/mmm", "share_of_atoms": 0.5, "formation_energy_eV_per_atom": -0.236, "structure_is_from": "the Materials Project"}], "energy_above_that_mixture_meV_per_atom": 121}, "structure": {"cell": {"a": 2.898, "c": 12.883}, "sites": [["Cr", "2d", "1/3", "2/3", 0.0897], ["Mn", "2d", "1/3", "2/3", 0.4109], ["Ga", "2d", "1/3", "2/3", 0.7494], ["N", "1a", 0, 0, 0], ["N", "1b", 0, 0, 0.5]], "relaxed_in": "r²SCAN", "before_relaxation": {"source": "a calculated one from the Open Quantum Materials Database", "space_group": "P-3m1", "cell": {"a": 2.861, "c": 12.369}, "sites": [["Cr", "2d", "1/3", "2/3", 0.0834], ["Mn", "2d", "1/3", "2/3", 0.4147], ["Ga", "2d", "1/3", "2/3", 0.7503], ["N", "1a", 0, 0, 0], ["N", "1b", 0, 0, 0.5]]}}, "notes_on_the_results": {"notes": ["Through its 3 N, Cr shares edges with 3 Cr, and corners with 9 Cr (Cr–N–Cr 91 to 180°). Through its 3 N, Mn shares edges with 3 Mn, and corners with 9 Mn (Mn–N–Mn 91 to 180°). That count leaves out Ga.", "The formation energy is relative to antiferromagnetic bcc Cr, antiferromagnetic δ-Mn (lower in r²SCAN than its usual form), α-Ga and N₂ molecules.", "In its magnetic order, a distortion strains the crystal by up to 2.6% and shifts atoms by up to 0.04 Å, which is averaged out in the structure that is given. Before that averaging, Mn has 3 N (1 at 1.96 and 2 at 2.06 Å)."]}, "run_times": {"relaxation_and_ground_state": ["The learned potential PET-OMat, first guess at the structure, which DFT may not use (8 atoms): 9 s on 4 vCPUs (AMD EPYC).", "r²SCAN single point, 11 runs (8 atoms): from 8 s (576 k-points, light settings) to 29 s (576 k-points, spin-polarised, light settings) on 4 vCPUs (AMD EPYC), summing to 3.4 min.", "r²SCAN single point, 15 runs (16 atoms, spin-polarised): from 8 s (392 k-points, light settings) to 39 s (648 k-points) on 16 vCPUs (AMD EPYC), summing to 3.6 min.", "r²SCAN relaxation, 5 runs (spin-polarised): from 12 s (8 atoms, 441 k-points, 7 steps) to 31 s (16 atoms, 216 k-points, 7 steps) on 16 vCPUs (AMD EPYC), summing to 1.8 min.", "r²SCAN single point with band energies (16 atoms, 648 k-points, bands at 362 k-points, spin-polarised): 80 s on 16 vCPUs (AMD EPYC).", "Together these used 2.0 vCPU-hours."]}}